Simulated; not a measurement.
{"formula": "Na2GaCrO4", "space_group": "P2/m", "property": "Bader charges", "method": {"name": "r²SCAN+U (U = 1 eV on Cr), with Bader's analysis of the density", "program": "our DFT code", "known_error": "In our tests on over 100 crystals, our DFT code's and VASP's mean charges of an element differed by 0.01 e in the median, and by about 0.3 e at most, in perchlorates, where our DFT code's match a calculation with all the electrons."}, "notes": ["A Bader charge is not an oxidation state: in a salt it's usually smaller, and in an alloy it also counts how the atoms share the space.", "Our own script averages the atoms' charges, and gives any maximum of the density on a bond between two like atoms of a non-metal or metalloid to those atoms.", "The remaining notes are on the crystal's structure and ground state.", "In our tests on oxides, the gap in r²SCAN with a U missed measured ones by 0.5 eV on average, and was about as often too wide as too narrow.", "r²SCAN+U can choose the wrong magnetic order, or give one to a crystal that really has none."], "values": {"mean_charges_e": {"Na": 0.86, "Ga": 1.94, "Cr": 1.83, "O": -1.37}, "mean_basin_volumes_Å3": {"Na": 7.5, "Ga": 7.2, "Cr": 7.8, "O": 12.9}}, "structure": {"cell": {"a": 5.177, "b": 2.974, "c": 5.572, "beta": 107.95}, "sites": [["Na", "1a", 0, 0, 0], ["Na", "1e", 0.5, 0.5, 0], ["Ga", "1f", 0, 0.5, 0.5], ["Cr", "1g", 0.5, 0, 0.5], ["O", "2m", 0.2323, 0, 0.6982], ["O", "2n", 0.2661, 0.5, 0.3015]], "relaxed_in": "r²SCAN+U (U = 1 eV on Cr)", "starting_structure": "a calculated one from the Alexandria database"}, "ground_state": {"method": "r²SCAN+U", "program": "our DFT code", "energy_above_hull_meV_per_atom": 10, "magnetic_order": "antiferromagnetic"}, "run_times": {"this_property": ["Our DFT code, r²SCAN+U single point with Bader charges (16 atoms, 288 k-points, spin-polarised): 41 s on 16 vCPUs (Intel Xeon)."]}}